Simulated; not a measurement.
{"formula": "Ba2TeSe2", "space_group": "I4/mmm", "property": "dielectric response", "method": {"name": "r²SCAN perturbation theory for the field, and r²SCAN+rVV10 finite displacements for the vibrations, at 0 K", "program": "dft", "known_error": "In our tests against measurements, in r²SCAN, electronic permittivities of main-group and closed-shell compounds were typically 4% too high (65 crystals), and static ones under 20 were 4% off (85, mostly measured at room temperature)."}, "notes": ["The indices and the reflectance, at normal incidence, hold well below the gap and above the vibrations, and the polarisability is by Clausius and Mossotti's relation. A single permittivity is a mean over directions, and the single index and the reflectance follow from the mean electronic permittivity. The principal indices are listed lowest first, and the birefringence is their spread.", "Tensors have x along a and y in the plane of a and b, and a Born tensor is that of the atom at its site's listed position, with a row for each direction of the field.", "The listed frequencies are harmonic, at Γ and transverse, with each degenerate set given once. Stability away from Γ wasn't calculated.", "The values leave out spin–orbit coupling.", "The remaining notes are on the crystal's structure and ground state.", "The gap in r²SCAN+rVV10 is typically 20 to 30% too narrow, by our tests."], "values": {"static_permittivity": 17.1, "electronic_permittivity": 6.67, "ionic_permittivity": 10.4, "refractive_index": 2.58, "principal_refractive_indices": [2.308, 2.308, 3.061], "birefringence": 0.754, "reflectance_below_the_gap": 0.195, "electronic_polarisability_Å3_per_formula_unit": 26.6, "static_permittivity_tensor": [[12.1, 0, 0], [0, 12.1, 0], [0, 0, 26.9]], "electronic_permittivity_tensor": [[5.33, 0, 0], [0, 5.33, 0], [0, 0, 9.37]], "born_charges_e": [{"site": "Ba", "mean": 2.83, "tensor": [[2.92, 0, 0], [0, 2.92, 0], [0, 0, 2.65]]}, {"site": "Te", "mean": 0.05, "tensor": [[-1.86, 0, 0], [0, -1.86, 0], [0, 0, 3.85]]}, {"site": "Se", "mean": -2.86, "tensor": [[-2.0, 0, 0], [0, -2.0, 0], [0, 0, -4.58]]}], "infrared_active_frequencies_cm-1": [74, 82, 116, 122], "permittivity_that_each_adds": [2.06, 1.02, 4.82, 2.49], "other_optical_frequencies_cm-1": [27, 88, 121, 169], "highest_polar_longitudinal_frequency_cm-1": 190}, "structure": {"cell": {"a": 4.527, "c": 16.624}, "sites": [["Ba", "4e", 0, 0, 0.3676], ["Te", "2a", 0, 0, 0], ["Se", "4e", 0, 0, 0.1709]], "relaxed_in": "r²SCAN+rVV10", "starting_structure": "a calculated one from the Alexandria database"}, "ground_state": {"method": "r²SCAN+rVV10", "program": "dft", "energy_above_hull_meV_per_atom": 30, "magnetic_order": "none"}, "notes_on_the_results": {"notes": ["Of the 10.4 that the ions add to the mean permittivity, 4.82 comes from the vibration at 116 cm⁻¹ (kinetic energy 59% Se and 38% Te), 2.49 from that at 122 cm⁻¹ (68% Se and 31% Ba) and 2.06 from that at 74 cm⁻¹ (76% Te and 20% Ba). The polar vibrations' mean frequency, weighted by what each adds and taken over inverse squares, is 100 cm⁻¹.", "The lowest optical vibration's kinetic energy is 63% Ba and 37% Se, and the highest one's 100% Se.", "The structure's symmetry forbids piezoelectricity."]}, "run_times": {"this_property": ["r²SCAN+rVV10 finite-difference Γ-point phonons with their ground state (5 atoms, 100 k-points): 19 s on 16 vCPUs (Intel Xeon).", "r²SCAN DFPT permittivity and Born charges with their ground state (5 atoms, 100 k-points, 600-point k-mesh for the density and further k-points of its own for the field's response): 64 s on 4 vCPUs (AMD EPYC).", "Together these used 9.3 vCPU-minutes."]}}